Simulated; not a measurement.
{"material": "amorphous Zn₆₁In₃₃W₆ oxide", "nominal_atomic_percent": {"In": 14.44, "O": 56.24, "W": 2.63, "Zn": 26.7}, "how_its_cells_were_made": "The learned potential PET-MAD-S 1.6 cooled 6 melts of about 102 atoms (starting temperature 2700 to 3100 K) at 59 to 68 K/ps, with its pressure corrected to DFT's, to 45% of their starting temperature, and then to 300 K in a few ps. VASP, in r²SCAN+rVV10 without spin, then relaxed each glass's atoms and volume at 0 K. Springs kept the hot anions from pairing. So fast a quench leaves more disorder than a real glass has, and the composition may really crystallise or unmix.", "cell": "Number 1 of 6. One cell's values scatter about the glass's.", "atoms_in_the_cell": {"In": 14, "O": 57, "W": 3, "Zn": 27}, "structure": {"method": "A learned potential's quench, last relaxed in r²SCAN+rVV10 by our DFT code.", "cubic_cell_side_angstrom": 10.936, "positions_angstrom": {"In": [[2.05, 4.83, 7.38], [1.11, 0.42, 3.4], [10.56, 5.68, 4.82], [6.97, 6.47, 7.92], [5.95, 8.39, 10.93], [10.57, 1.83, 9.02], [4.51, 5.24, 9.2], [3.42, 2.23, 5.64], [6.96, 3.34, 9.99], [8.37, 3.27, 4.1], [7.53, 7.89, 5.11], [1.34, 7.1, 9.77], [10.63, 9.5, 0.23], [0.12, 6.48, 1.8]], "O": [[9.55, 4.14, 5.83], [4.58, 0.72, 4.89], [10.73, 2.82, 0.43], [0.47, 3.78, 8.45], [6.71, 7.22, 1.75], [3.41, 3.13, 7.52], [9.56, 5.34, 2.93], [6.97, 4.29, 3.04], [10.7, 10.45, 4.8], [5.77, 6.85, 9.56], [5.02, 9.87, 7.16], [6.48, 6.13, 5.85], [1.7, 9.83, 7.4], [4.01, 0.28, 9.22], [2.42, 9.8, 3.08], [4.11, 4.05, 1.95], [7.07, 10.06, 0.98], [4.36, 3.94, 4.95], [0.67, 7.24, 3.76], [8.96, 6.17, 8.4], [6.94, 9.43, 9.36], [3.8, 6.1, 7.28], [10.4, 10.86, 2.01], [10.1, 1.46, 6.96], [4.91, 3.34, 10.33], [10.52, 8.31, 9.36], [4.32, 8.49, 1.17], [7.48, 10.73, 6.07], [1.43, 4.85, 2.27], [2.85, 8.57, 9.21], [7.64, 1.21, 3.41], [4.75, 1.25, 1.39], [1.01, 6.7, 7.59], [10.87, 5.62, 10.74], [1.48, 1.0, 8.64], [3.95, 6.36, 3.68], [8.79, 3.07, 8.91], [2.51, 2.58, 10.71], [7.48, 8.41, 7.16], [6.25, 4.44, 8.17], [7.69, 1.85, 0.42], [9.6, 7.34, 5.74], [1.37, 4.51, 5.34], [2.23, 2.02, 2.44], [3.24, 8.3, 5.54], [8.64, 8.99, 3.73], [7.91, 5.06, 0.01], [7.11, 2.7, 5.78], [1.71, 10.42, 10.79], [9.43, 7.84, 0.94], [1.57, 1.45, 5.28], [9.72, 0.24, 10.16], [7.0, 0.87, 8.41], [2.53, 5.36, 9.67], [5.7, 8.55, 4.41], [1.23, 7.98, 0.8], [10.27, 2.37, 3.66]], "W": [[2.42, 10.41, 9.09], [3.54, 2.53, 1.27], [6.69, 10.1, 7.6]], "Zn": [[0.55, 0.12, 6.5], [0.34, 3.34, 2.35], [6.62, 0.86, 1.78], [5.23, 4.77, 3.41], [8.2, 1.93, 7.19], [5.86, 4.16, 6.25], [9.22, 6.81, 10.23], [10.16, 7.59, 7.58], [9.66, 4.48, 7.79], [7.78, 5.61, 1.9], [8.02, 8.69, 1.98], [2.55, 7.92, 7.25], [10.45, 8.62, 4.46], [5.09, 7.77, 2.76], [2.41, 8.03, 3.86], [0.07, 2.73, 5.56], [4.59, 6.8, 5.57], [9.1, 0.01, 3.73], [2.57, 4.96, 3.82], [2.65, 9.28, 1.23], [7.74, 0.11, 10.25], [6.42, 1.05, 4.92], [3.78, 2.22, 9.12], [9.51, 4.14, 10.86], [1.24, 4.08, 10.36], [9.54, 1.33, 0.97], [4.35, 9.81, 5.14]]}}, "density": {"method": "The volume that VASP's r²SCAN+rVV10 gave after the learned potential's quench.", "known_error": "It was 4% from the measured density (root mean square) in 45 oxide glasses and dense films.", "g_per_cm3": 6.14}, "thermal_conductivity": {"method": "Calculated by the harmonic theory of Allen and Feldman, in r²SCAN+rVV10 without spin, by our plane-wave PAW DFT code. That relaxed the cell's atoms again at its volume, to 0.003 eV/Å, and found its force constants by perturbation theory, at 500 eV and Γ. They were interpolated to 4×4×4 wavevectors, with the long-ranged forces of the Born charges. A mode's diffusivity sums its couplings to the others by the heat flux, and we gave that sum's delta function a Gaussian's standard deviation of 0.92 meV, which is four spacings of the lower half of the modes. The modes have Bose–Einstein statistics, and the structure is frozen at every temperature. Anharmonicity, the long free paths of sound waves, any electrons' heat and a film's interfaces are left out.", "known_error": "It usually reads low, and it failed its check on films. For about 55 bulk oxide glasses at room temperature, it gave a median 0.8 of the measured value, and 0.65 to 1.1 for eight in ten. About a quarter of those were measured as diffusivities, which we multiplied by our own heat capacities. For 19 oxide and nitride films the median was 0.8 too, but that range was 0.5 to 1.6, and it predicted the changes between one laboratory's films no better than assuming none. In–Zn and In–Ga–Zn oxides read 0.45 to 0.75, and no oxide of Hf or Zr could be checked. Other temperatures are nearly unchecked, and the cold values can be much lower still, as Si₃N₄'s was at 100 K.", "at_300_k_w_per_m_k": 0.714, "along_x_y_and_z_at_300_k_w_per_m_k": [0.713, 0.742, 0.686], "by_temperature_w_per_m_k": {"100 K": 0.43, "150 K": 0.548, "200 K": 0.626, "250 K": 0.678, "300 K": 0.714, "400 K": 0.756, "500 K": 0.779, "600 K": 0.792}}, "dielectric_response": {"method": "Perturbation theory in r²SCAN+rVV10 by our DFT code, on a shifted 2×2×2 mesh, with the ions' part from the harmonic modes at Γ. One soft mode can dominate that part in a cell.", "known_error": "These weren't themselves checked against measurements. In 356 oxide cells both constants were a median 2% above those of a method in VASP, whose static constant erred by about 25% against measured oxides. That one was 1.6 to 1.8 times too high for five of nine films with much La or Zr, and only 0.4 to 0.6 of the four highest measured constants, those of Nb₂O₅, SrTa₂O₆, LaLuO₃ and a bismuth borate.", "electronic_dielectric_constant": 4.23, "static_dielectric_constant": 16.0, "mean_born_charges_e": {"In": 3.21, "O": -2.07, "W": 5.13, "Zn": 2.13}}, "run_times": ["r²SCAN+rVV10 relaxation, perturbation theory with a field and Allen–Feldman sums in our DFT code (101 atoms): 756 s on 16 vCPUs (AMD EPYC)."]}